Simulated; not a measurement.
{"formula": "Ca3UO6", "space_group": "R-3", "property": "effective masses", "method": {"name": "r²SCAN without spin–orbit coupling or phonons, as the bare bands' conductivity masses, averaged over each edge's carriers at 300 K", "program": "The DFT code and BoltzTraP2 26.3.1"}, "notes": ["A carrier's mass is the harmonic mean over directions.", "The distance to the next band is the least at one k-point, among the states within 0.1 eV of the edge.", "A density-of-states mass gives the effective density of states at 300 K, and can lie under the conductivity mass where a band isn't parabolic.", "Values are capped at 50 mₑ. A heavier mass is only rough, and the interpolation's noise can make it far too light.", "In reality an actinide's 5f bands are much changed by spin–orbit coupling and by correlation, which are left out, so the figures for any edge that is made of them are only a rough guide.", "The remaining notes are on the crystal's structure and ground state.", "Where empty 5f levels set the gap, that in r²SCAN can be far narrower than a hybrid functional's, and we haven't tested it against measurement.", "With spin–orbit coupling a gap in r²SCAN is usually too narrow, so it needn't be nearer the real one than the gap without."], "caution": "Some of these results are doubtful; see the notes after them.", "structure": {"cell": {"a": 9.623, "c": 11.394}, "sites": [["Ca", "18f", 0.0385, 0.2673, 0.2109], ["U", "3a", 0, 0, 0], ["U", "3b", 0, 0, 0.5], ["O", "18f", 0.0261, 0.181, 0.8862], ["O", "18f", 0.0296, 0.1994, 0.4057]], "relaxed_in": "r²SCAN", "starting_structure": "a calculated one from the Materials Project"}, "values": {"electron_mass_mₑ": "over 50", "electron_masses_by_direction_mₑ": {"in the ab plane": "over 50", "along c": 50}, "electron_density_of_states_mass_mₑ": 25, "effective_density_of_conduction_states_at_300_K_per_cm3": 3.2e+21, "conduction_bottom_at": "Γ", "distance_to_the_next_conduction_band_eV": 0.0, "hole_mass_mₑ": 4.6, "hole_masses_by_direction_mₑ": {"in the ab plane": 4.0, "along c": 6.8}, "hole_density_of_states_mass_mₑ": 8.4, "effective_density_of_valence_states_at_300_K_per_cm3": 6.1e+20, "valence_top_at": "Γ", "distance_to_the_next_valence_band_eV": 0.0}, "ground_state": {"method": "r²SCAN", "program": "dft", "energy_above_hull_meV_per_atom": 0, "magnetic_order": "none"}, "notes_on_the_results": {"notes": ["Electrons, whose edge lies at Γ: 240 mₑ in the ab plane and 49.9 along c, with a harmonic mean of 110. Their density-of-states mass, with all bands and valleys, is 25.5 mₑ. At the edge's own wavevector, the next band lies 0.07 eV higher. Among the states within 0.1 eV of the edge, that vertical distance falls to zero.", "Three bands meet at the valence top."], "on_the_method": {"known_error": "We have no test on bands as narrow as its electrons' and holes', whose masses depend strongly on the functional, and whose real carriers often hop as small polarons."}}, "run_times": {"this_property": ["r²SCAN single point with band energies, 5 runs (20 atoms, 32 k-points): from 7 s (bands at 31 k-points) to 65 s (bands at 320 k-points) on 16 vCPUs, summing to 2.1 min.", "BoltzTraP2, band interpolation and Boltzmann transport (20 atoms, 8 bands, 251 irreducible k-points): 6 s on 4 vCPUs (AMD EPYC).", "Together these used 34 vCPU-minutes."]}}